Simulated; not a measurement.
{"formula": "Mn12Ge4N3", "space_group": "P4/m", "property": "magnetic ground state among collinear orders", "method": {"name": "r²SCAN", "program": "dft", "known_error": "On metals of V to Ni other than oxides and halides in our tests, it told rightly whether a magnet has a net moment or is an antiferromagnet in 82 of 96, made strong magnets' net moments 14% too large on average, and gave moments to 13 of 22 that have no magnetic order. Its competing phases and elements may have used any of our builds. Put on one zero, their energies agreed within 0.13 meV per atom in nine of ten, but about one magnetic run in fifty ended in another state."}, "notes": ["The moments are spins alone, and a site's is that within a sphere whose radius is about 0.4 of its atom's shortest bond.", "A label such as Mn1 counts that element's sites, in the structure's order.", "Plain r²SCAN's moments in the antiferromagnetic metals that we tested were about right where the measured ones are large, but 1 to 2 μB too high where those are about 2 μB or less. Plain r²SCAN also gives moments, small or large, to many metals that have no magnetic order.", "r²SCAN's large moments on Mn made several metals' volumes over 5% too large in our tests."], "caution": "Some of these results are doubtful; see the notes after them.", "structure": {"cell": {"a": 5.588, "c": 8.048}, "sites": [["Mn", "2g", 0, 0, 0.2495], ["Mn", "2h", 0.5, 0.5, 0.2533], ["Mn", "4j", 0.1883, 0.3115, 0], ["Mn", "4k", 0.2543, 0.2521, 0.5], ["Ge", "4i", 0, 0.5, 0.2722], ["N", "1a", 0, 0, 0], ["N", "1b", 0, 0, 0.5], ["N", "1c", 0.5, 0.5, 0]], "relaxed_in": "r²SCAN", "starting_structure": "a calculated one from the Materials Project"}, "values": {"magnetic_order": "antiferromagnetic", "kind_of_order_is_decided_in_this_method": false, "net_moment_μB_per_formula_unit": 0.0, "site_moments_μB": {"Mn1": [3.23, -3.23], "Mn2": [3.48, -3.48], "Mn3": [3.3, -3.3], "Mn4": [3.16, -3.16], "Ge": [0.05, -0.05, 0.01, -0.01]}, "list_of_orders": [{"order": "spins opposed in all of the Mn4–Mn4 pairs at 2.68 Å, all of the Mn3–Mn3 pairs at 2.81 Å, none of the Mn1–Mn2 pairs at 3.89 Å, none of the Mn2–Mn2 pairs at 3.94 Å, none of the Mn1–Mn1 pairs at 4.01 Å, none at 4.07 Å and none of the Mn2–Mn2 pairs at 4.14 Å", "energy_meV_per_magnetic_atom": -163}, {"order": "spins opposed in all of the Mn4–Mn4 pairs at 2.68 Å, all of the Mn3–Mn3 pairs at 2.81 Å, all of the Mn1–Mn2 pairs at 3.89 Å, none of the Mn2–Mn2 pairs at 3.94 Å, none of the Mn1–Mn1 pairs at 4.01 Å, none at 4.07 Å and none of the Mn2–Mn2 pairs at 4.14 Å", "energy_meV_per_magnetic_atom": -158}, {"order": "spins opposed in all of the Mn4–Mn4 pairs at 2.68 Å, none of the Mn3–Mn3 pairs at 2.81 Å, none of the Mn1–Mn2 pairs at 3.89 Å, all of the Mn2–Mn2 pairs at 3.94 Å, all of the Mn1–Mn1 pairs at 4.01 Å, none at 4.07 Å and none of the Mn2–Mn2 pairs at 4.14 Å", "energy_meV_per_magnetic_atom": -154}, {"order": "the ground state's order (spins opposed in all of the Mn4–Mn4 pairs at 2.68 Å, all of the Mn3–Mn3 pairs at 2.81 Å, none of the Mn1–Mn2 pairs at 3.89 Å, all of the Mn2–Mn2 pairs at 3.94 Å, all of the Mn1–Mn1 pairs at 4.01 Å, all at 4.07 Å and all of the Mn2–Mn2 pairs at 4.14 Å)", "energy_meV_per_magnetic_atom": -154}, {"order": "spins opposed in half of the Mn4–Mn4 pairs at 2.68 Å, half of the Mn3–Mn3 pairs at 2.81 Å, none of the Mn1–Mn2 pairs at 3.89 Å, all of the Mn2–Mn2 pairs at 3.94 Å, all of the Mn1–Mn1 pairs at 4.01 Å, all at 4.07 Å and all of the Mn2–Mn2 pairs at 4.14 Å", "energy_meV_per_magnetic_atom": -93}, {"order": "parallel spins", "energy_meV_per_magnetic_atom": 0}]}, "ground_state": {"method": "r²SCAN", "program": "dft", "energy_above_hull_meV_per_atom": 7}, "notes_on_the_results": {"notes": ["By their coarse meshes of k-points, the list's energies can be several meV off.", "The magnetic order is undecided, since the lowest states are too close to rank with confidence. One of them has a net moment of 15.4 μB per formula unit, and the values are for another. Spins are opposed in all of the Mn4–Mn4 pairs at 2.76 Å and in half of the Mn2–Mn4 pairs at 2.78 Å. The pairs that N bridges at over 140° are Mn–N–Mn at 4.01 Å (180°), 1/3 opposed; Mn–N–Mn at 4.03 Å (180°), all opposed; and Mn–N–Mn at 4.07 Å (180°), 1/5 opposed.", "This is the lowest state found from 60 collinear starts. The list's distances and energies, per Mn, are from rougher runs with fewer k-points, on the structure relaxed from parallel spins. With the two compared states relaxed and with the full k-points, this state lies 177 meV per Mn below parallel spins. The order that is lowest in the list ends 1.1 meV per Mn above this one. The list leaves out further states, from −154 up.", "By our own fit to the orders' energies, the couplings compete. So a non-collinear order, which this search leaves out, may be lower.", "In its magnetic order, a distortion shifts atoms by up to 0.09 Å, which is averaged out in the structure that is given."]}}